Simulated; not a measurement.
{"series": "Ge on In's site in different crystals", "what_changes": "the host, in order of its band gap", "about": "These values are gathered from the members' own records, and the series may have further members that aren't given here. A pair of members is compared in the methods that have both. The methods disagree on it if two put it in opposite orders, each by more than any stated margin, and it's otherwise too close to tell if one is within that margin. Signs are counted likewise. A percentage is null where the mean size is within the margin. Agreement between methods doesn't show that they're right.", "quantities": [{"quantity": "the donor level, at which it stops being positive, in eV below the conduction-band bottom", "methods_and_checks": ["Each member is one guest atom in a supercell at one k-point, corrected for the cell's size, and usually by a larger cell in r²SCAN, which in narrow gaps has four. With VASP its structures were searched for in PBEsol and relaxed in r²SCAN, with rVV10 where that is named. The hybrids HSE06 and DD-RSH-CAM, in our DFT code, start mainly from those and from each other's, and r²SCAN's levels are set against HSE06's band edges, so the three aren't independent. Spin–orbit coupling is left out. Where an element has several sites, members may be on different ones. A value that isn't settled is left out, and the members' own records have further doubts. On 104 measured levels r²SCAN was 14% of the gap off on average, which passed our mark. It missed on 3d metals on a site and in Ge. On 105 measured levels HSE06 was 13% of the gap off on average, which passed our mark. It missed on 3d metals on a site, on interstitials and in Ge. On 98 measured levels DD-RSH-CAM was 16% of the gap off on average, which passed our mark. It missed on 3d metals on a site, on interstitials, in Ge, on single acceptors, on interstitial hydrogen and on 3d metals. The tests of the method as it's run here weren't blind: the calculation, and our rules for which values count, were refined after results on those cases had been seen, though nothing was fitted to them. In earlier blind tests against measurement, all three passed our mark on hydrogen and missed it on single donors, and r²SCAN passed it on 3d metals and missed it on single acceptors. A level in the gap is never negative, so the tally of signs says nothing here."], "members": [{"member": "InN (P6_3mc)", "note": "A hydrogen-like model gives it in each method.", "r²SCAN": 0.01, "HSE06": 0.0, "DD-RSH-CAM": 0.0}, {"member": "InSb (F-43m)", "note": "A hydrogen-like model gives it in each method.", "r²SCAN+rVV10": 0.0, "HSE06": 0.0, "DD-RSH-CAM": 0.0}, {"member": "InAs (F-43m)", "note": "A hydrogen-like model gives it in each method.", "r²SCAN+rVV10": 0.0, "HSE06": 0.0, "DD-RSH-CAM": 0.0}, {"member": "In3AlAs4 (P-43m)", "note": "A hydrogen-like model gives it in each method.", "r²SCAN+rVV10": 0.0, "HSE06": 0.0, "DD-RSH-CAM": 0.0}, {"member": "InP (F-43m)", "note": "A hydrogen-like model gives it in each method.", "r²SCAN+rVV10": 0.01, "HSE06": 0.0, "DD-RSH-CAM": 0.0}, {"member": "In2O3 (Ia-3)", "note": "A hydrogen-like model gives it in each method.", "r²SCAN": 0.03, "HSE06": 0.03, "DD-RSH-CAM": 0.03}, {"member": "ZnInGaO4 (R3m)", "note": "A hydrogen-like model gives it in each method.", "r²SCAN": 0.03, "HSE06": 0.03, "DD-RSH-CAM": 0.03}, {"member": "InAl3As4 (P-43m)", "note": "It isn't settled in r²SCAN. It has no larger supercell.", "HSE06": 0.32, "DD-RSH-CAM": 0.34}, {"member": "InAlP2 (P-4m2)", "note": "It isn't settled in r²SCAN.", "HSE06": 0.4, "DD-RSH-CAM": 0.41}, {"member": "InAl3P4 (P-43m)", "note": "It isn't settled in r²SCAN.", "HSE06": 0.26, "DD-RSH-CAM": 0.29}, {"member": "InAl7N8 (Cm)", "note": "A hydrogen-like model gives it in each method.", "r²SCAN": 0.05, "HSE06": 0.05, "DD-RSH-CAM": 0.05}], "agreement": {"margin": 0.05, "all methods": {"on_each_member's_sign": {"agree": 3, "disagree": 0, "too_close_to_tell": 8}, "on_each_pair's_order": {"agree": 26, "disagree": 0, "too_close_to_tell": 29}}, "DD-RSH-CAM against HSE06": {"on_each_member's_sign": {"agree": 3, "disagree": 0, "too_close_to_tell": 8}, "on_each_pair's_order": {"agree": 26, "disagree": 0, "too_close_to_tell": 29}, "mean_difference": 0.00545, "mean_absolute_difference_as_percent_of_the_mean_size": 5.5, "mean_absolute_difference_in_changes_between_members_as_percent_of_their_mean_size": 6.2}, "r²SCAN against HSE06": {"on_each_member's_sign": {"agree": 0, "disagree": 0, "too_close_to_tell": 4}, "on_each_pair's_order": {"agree": 0, "disagree": 0, "too_close_to_tell": 6}, "mean_difference": 0.0025, "mean_absolute_difference_as_percent_of_the_mean_size": null, "mean_absolute_difference_in_changes_between_members_as_percent_of_their_mean_size": null}, "r²SCAN+rVV10 against HSE06": {"on_each_member's_sign": {"agree": 0, "disagree": 0, "too_close_to_tell": 4}, "on_each_pair's_order": {"agree": 0, "disagree": 0, "too_close_to_tell": 6}, "mean_difference": 0.0025, "mean_absolute_difference_as_percent_of_the_mean_size": null, "mean_absolute_difference_in_changes_between_members_as_percent_of_their_mean_size": null}}}, {"quantity": "the acceptor level, at which it turns negative, in eV above the valence-band top", "methods_and_checks": ["Each member is one guest atom in a supercell at one k-point, corrected for the cell's size, and usually by a larger cell in r²SCAN, which in narrow gaps has four. With VASP its structures were searched for in PBEsol and relaxed in r²SCAN, with rVV10 where that is named. The hybrids HSE06 and DD-RSH-CAM, in our DFT code, start mainly from those and from each other's, and r²SCAN's levels are set against HSE06's band edges, so the three aren't independent. Spin–orbit coupling is left out. Where an element has several sites, members may be on different ones. A value that isn't settled is left out, and the members' own records have further doubts. On 104 measured levels r²SCAN was 14% of the gap off on average, which passed our mark. It missed on 3d metals on a site and in Ge. On 105 measured levels HSE06 was 13% of the gap off on average, which passed our mark. It missed on 3d metals on a site, on interstitials and in Ge. On 98 measured levels DD-RSH-CAM was 16% of the gap off on average, which passed our mark. It missed on 3d metals on a site, on interstitials, in Ge, on single acceptors, on interstitial hydrogen and on 3d metals. The tests of the method as it's run here weren't blind: the calculation, and our rules for which values count, were refined after results on those cases had been seen, though nothing was fitted to them. In earlier blind tests against measurement, all three passed our mark on hydrogen and missed it on single donors, and r²SCAN passed it on 3d metals and missed it on single acceptors. A level in the gap is never negative, so the tally of signs says nothing here."], "members": [{"member": "InN (P6_3mc)", "note": "None is counted, though there may be one, in each method."}, {"member": "InSb (F-43m)", "note": "None was found in each method."}, {"member": "InAs (F-43m)", "note": "None was found in each method."}, {"member": "In3AlAs4 (P-43m)", "note": "None was found in each method."}, {"member": "InP (F-43m)", "note": "None was found in each method."}, {"member": "In2O3 (Ia-3)", "note": "None is counted, though there may be one, in each method."}, {"member": "ZnInGaO4 (R3m)", "note": "None was found in each method."}, {"member": "InAl3As4 (P-43m)", "note": "None is counted, though there may be one, in r²SCAN. It has no larger supercell.", "HSE06": 2.06, "DD-RSH-CAM": 2.15}, {"member": "InAlP2 (P-4m2)", "note": "None is counted, though there may be one, in r²SCAN.", "HSE06": 2.17, "DD-RSH-CAM": 2.28}, {"member": "InAl3P4 (P-43m)", "note": "None is counted, though there may be one, in each method."}, {"member": "InAl7N8 (Cm)", "note": "None was found in each method."}], "agreement": {"margin": 0.05, "DD-RSH-CAM against HSE06": {"on_each_member's_sign": {"agree": 2, "disagree": 0}, "on_each_pair's_order": {"agree": 1, "disagree": 0}, "mean_difference": 0.1, "mean_absolute_difference_as_percent_of_the_mean_size": 4.7, "mean_absolute_difference_in_changes_between_members_as_percent_of_their_mean_size": 18.2}}}, {"quantity": "formation energy from the elements at 0 K, with the Fermi level in mid-gap, in eV", "methods_and_checks": ["The guest comes from its element at 0 K, and any atom that it replaces returns to its own, so no compound limits their chemical potentials. The Fermi level is in the middle of HSE06's gap, and each method has its own lowest charge there. The elements have r²SCAN's structures and magnetic orders in each method, but for weak moments and moves worth under 0.05 eV, and any change that r²SCAN found in a larger supercell is added in each. Unless it's noted otherwise, the r²SCAN and rev-vdW-DF2 values are VASP's, shifted by our DFT code's difference from it on single points in r²SCAN. The HSE06 value comes from the same code and supercells as its levels, with no dispersion forces. The rev-vdW-DF2 value comes from single points in VASP on r²SCAN's structures and spins, at each charge within 0.5 eV of the lowest in r²SCAN. HSE06's and rev-vdW-DF2's formation energies haven't been checked against measurements."], "members": [{"member": "InN (P6_3mc)", "r²SCAN": -1.47, "HSE06": -1.59, "rev-vdW-DF2": -1.65}, {"member": "InSb (F-43m)", "r²SCAN+rVV10": 0.83, "HSE06": 0.8, "rev-vdW-DF2": 0.45}, {"member": "InAs (F-43m)", "r²SCAN+rVV10": 0.67, "HSE06": 0.53, "rev-vdW-DF2": 0.23}, {"member": "In3AlAs4 (P-43m)", "r²SCAN+rVV10": 0.79, "HSE06": 0.66, "rev-vdW-DF2": 0.38}, {"member": "InP (F-43m)", "r²SCAN+rVV10": 0.81, "HSE06": 0.7, "rev-vdW-DF2": 0.47}, {"member": "In2O3 (Ia-3)", "r²SCAN": -0.71, "HSE06": -0.91, "rev-vdW-DF2": -1.12}, {"member": "ZnInGaO4 (R3m)", "r²SCAN": -0.25, "HSE06": -0.54, "rev-vdW-DF2": -0.71}, {"member": "InAl3As4 (P-43m)", "note": "It has no larger supercell.", "r²SCAN": 0.95, "HSE06": 0.84, "rev-vdW-DF2": 0.56}, {"member": "InAlP2 (P-4m2)", "r²SCAN": 0.95, "HSE06": 0.85, "rev-vdW-DF2": 0.64}, {"member": "InAl3P4 (P-43m)", "r²SCAN": 0.67, "HSE06": 0.59, "rev-vdW-DF2": 0.38}, {"member": "InAl7N8 (Cm)", "r²SCAN": -1.3, "HSE06": -1.43, "rev-vdW-DF2": -1.42}], "agreement": {"margin": 0.1, "all methods": {"on_each_member's_sign": {"agree": 11, "disagree": 0}, "on_each_pair's_order": {"agree": 44, "disagree": 0, "too_close_to_tell": 11}}, "rev-vdW-DF2 against HSE06": {"on_each_member's_sign": {"agree": 11, "disagree": 0}, "on_each_pair's_order": {"agree": 44, "disagree": 0, "too_close_to_tell": 11}, "mean_difference": -0.208, "mean_absolute_difference_as_percent_of_the_mean_size": 24.5, "mean_absolute_difference_in_changes_between_members_as_percent_of_their_mean_size": 11.2}, "r²SCAN against HSE06": {"on_each_member's_sign": {"agree": 7, "disagree": 0}, "on_each_pair's_order": {"agree": 20, "disagree": 0, "too_close_to_tell": 1}, "mean_difference": 0.147, "mean_absolute_difference_as_percent_of_the_mean_size": 15.3, "mean_absolute_difference_in_changes_between_members_as_percent_of_their_mean_size": 6.4}, "r²SCAN+rVV10 against HSE06": {"on_each_member's_sign": {"agree": 4, "disagree": 0}, "on_each_pair's_order": {"agree": 3, "disagree": 0, "too_close_to_tell": 3}, "mean_difference": 0.103, "mean_absolute_difference_as_percent_of_the_mean_size": 15.2, "mean_absolute_difference_in_changes_between_members_as_percent_of_their_mean_size": 41.2}}}]}